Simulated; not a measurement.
{"formula": "LaCuSi3", "space_group": "Cmmm", "property": "relaxed structure and formation energy", "method": {"name": "r²SCAN", "program": "dft", "known_error": "On alloys and other crystals with few anions or none in our tests, it missed measured formation enthalpies by 0.05 eV per atom and volumes by 1.5% on average. Its competing phases and elements may have used any of our builds. Put on one zero, their energies agreed within 0.13 meV per atom in nine of ten, but about one magnetic run in fifty ended in another state."}, "notes": ["A learned potential took the relaxation's first steps, and DFT finished it. No distortion of lower symmetry was looked for, except any that an order of spins or orbitals brings, so the crystal may be unstable against one.", "The hull is built from a list of measured and predicted phases of these elements, in the same method. Most of those were relaxed by a learned potential and then loosely by DFT, which in a few left the potential's cell as it was.", "In our tests the cohesive energies of 22 transition metals missed by 0.4 eV per atom on average, and a compound carries its elements' errors in proportion.", "The states at the Fermi level are averaged over about 0.1 eV.", "A label such as Si1 counts that element's sites, in the structure's order.", "The formation energy is relative to double hcp La, fcc Cu and diamond Si.", "Our list of phases has no other structure of this formula, so none was compared."], "structure": {"cell": {"a": 4.097, "b": 21.373, "c": 4.225}, "sites": [["La", "4i", 0, 0.1665, 0], ["Cu", "4j", 0, 0.3918, 0.5], ["Si", "4i", 0, 0.4455, 0], ["Si", "4j", 0, 0.0543, 0.5], ["Si", "4j", 0, 0.2797, 0.5]], "relaxed_in": "r²SCAN", "before_relaxation": {"source": "a calculated one from the Alexandria database", "space_group": "Cmmm", "cell": {"a": 4.123, "b": 21.461, "c": 4.194}, "sites": [["La", "4i", 0, 0.1664, 0], ["Cu", "4j", 0, 0.3908, 0.5], ["Si", "4i", 0, 0.4454, 0], ["Si", "4j", 0, 0.0544, 0.5], ["Si", "4j", 0, 0.2792, 0.5]]}}, "values": {"formation_energy_eV_per_atom": -0.447, "energy_above_hull_meV_per_atom": 82, "cohesive_energy_eV_per_atom": 4.81, "band_gap_eV": 0.0, "states_at_fermi_level_per_eV_per_atom": 0.22, "unenhanced_sommerfeld_coefficient_mJ_per_K2_per_mol_of_atoms": 0.53, "density_g_per_cm3": 5.15, "volume_Å3_per_atom": 18.5, "magnetic_order": "none", "dimensions_of_bonding": 3, "is_polar": false, "nearest_neighbours_Å": {"Si–Si": 2.32, "Cu–Si": 2.35, "La–Si": 3.15}, "neighbours": {"La": "10 Si at 3.15 to 3.21 Å and 4 Cu at 3.20 Å", "Cu": "5 Si (2 at 2.35 and 3 at 2.40 Å) and 4 La at 3.20 Å", "Si1": "1 Si at 2.33 Å, 2 Cu at 2.40 Å and 2 La at 3.15 Å [4 more Si at 2.94 Å]", "Si2": "1 Si at 2.32 Å, 2 Cu at 2.35 Å and 2 La at 3.20 Å [4 more Si at 2.94 Å]", "Si3": "1 Cu at 2.40 Å, 2 Si at 2.41 Å and 6 La (4 at 3.16 and 2 at 3.21 Å)"}, "lowest_mixture_of_other_formulas": [{"formula": "La2CuSi3", "space_group": "Fmmm", "share_of_atoms": 0.4, "formation_energy_eV_per_atom": -0.811, "structure_is_from": "Alexandria"}, {"formula": "LaCu2Si2", "space_group": "I4/mmm", "share_of_atoms": 0.333, "formation_energy_eV_per_atom": -0.615, "structure_is_from": "the Materials Project"}, {"formula": "Si", "share_of_atoms": 0.267}], "energy_above_that_mixture_meV_per_atom": 82}, "notes_on_the_results": {"notes": ["No lower state came from starting with parallel spins.", "Its electrons could fill whole bands, but these overlap the next by at least 0.85 eV."]}, "run_times": {"relaxation_and_ground_state": ["The learned potential PET-MAD, first guess at the structure, which DFT may not use (10 atoms): 10 s on 4 vCPUs (AMD EPYC).", "r²SCAN single point, 5 runs (10 atoms): from 10 s (243 k-points, light settings) to 22 s (243 k-points, spin-polarised, light settings) on 4 vCPUs, summing to 76 s.", "r²SCAN relaxation (10 atoms, 243 k-points, 6 steps): 13 s on 16 vCPUs (AMD EPYC).", "r²SCAN single point with band energies (10 atoms, 240 k-points, bands at 254 k-points): 15 s on 16 vCPUs (AMD EPYC).", "Together these used 13 vCPU-minutes."]}}